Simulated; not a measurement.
{"material": "ZrO2 with Ce on 6.25% of the cation sites, as a (001) film at 0% biaxial strain", "series": ["Fluorite oxides with 2 Ce on cation sites, in a cell of 32 formula units, as a (001) film at 0% strain: the host changes", "ZrO2 with 2 X on cation sites, in a cell of 32 formula units, as a (001) film at 0% strain: the element X changes", "ZrO2 with n Ce on cation sites, in a cell of 32 formula units, as a (001) film at 0% strain: the number n changes", "ZrO2 with 2 Ce on cation sites, in a cell of 32 formula units, as a (001) film: the strain changes"], "method": "Plane-wave PAW DFT in our DFT code, with static nuclei, in a neutral periodic cell of 32 formula units, Zr30Ce2O64. Structures were searched with the learned potential PET-MAD, which also proposed the steps, and relaxed on r²SCAN+rVV10's forces at the k-point (¼, ¼, ¼). Values in r²SCAN, PBEsol and LDA are each relaxed again in that functional, on its own lattice, and HSE06's are single points on the r²SCAN+rVV10 structures. Energies, gaps and charges are taken on four k-points that include Γ, after a search for lower electronic states, which also tries spin in the main method, and in the others if the gap is narrow. A gap is between the last filled and the first empty level there, a defect's included. The smooth cutoff is centred at 570 eV, or 510 eV in HSE06. The film is a bulk cell with no surfaces, whose plane is held at this strain from the same composition's stress-free polar phase (positive is tensile). It can stretch and shear out of that plane. The polar phase's long axis is a, its polar and spacer layers alternate along b, and its polar axis is c. Space groups are those of the pure oxides. The starting state was tested for a plateau by relaxing its atoms further, towards 0.001 eV/Å, and then its cell if they moved, and any fall of over 0.5 meV per formula unit was kept. The reversed states and any minimum on a route weren't tested so. The cations are in one fixed quasi-random arrangement. Coordinations are Hoppe's effective ones, with their weighted bond lengths. The dopants' and vacancies' sites aren't searched again in the reversed state, so it can differ in energy. Uniform reversal is a climbing elastic band on which the rows of anions along c are held in step, as is the ions' net shift along a and b. The atoms are otherwise free. A barrier is its top over the starting state. That top wasn't tested for a second unstable direction, so a lower way may lie beside it. The polarisation is half the charge that a reversal moves along c, by Berry phases. Those phases, and the images' and the reversed state's energies, are at (¼, ¼, ¼). The steepest slope is the field along c at which the band's own path would run downhill throughout. Nothing is relaxed in a field, so it only estimates the intrinsic coercive field. Real films switch by nuclei and moving walls, at lower fields. The free path holds no atoms, and its barrier depends on the cell's size. It was searched with PET-MAD, on which its way between the saddles rests. The other methods have only the saddle that is highest in the main one.", "known_errors": ["The checks against measurements give mean differences, for r²SCAN+rVV10 unless another method is named. Our marks were set beforehand. A value's is in brackets, and changes between compositions or stresses have to be within 50% of their size, with 80% going the right way.", "The polarisation by the tetragonal route, against spontaneous ones inferred from Y-doped HfO2 films: 12% off on 3 values (mark 20%). This met our marks.", "That polarisation, against √3 times the remanent one of (111) HfO2 films with Ce, Y or Zr: 2.1 times as large on 5 values (mark 20%); the changes are 46% off; 2 of 2 go the right way. This missed our marks. A remanent value counts only the part of a film that is polar and switches.", "The steepest slope of a uniform reversal's energy against its polarisation, on the route where it's least, against the coercive fields along c of (111) HfO2 films with Ce, Y or Zr: 7.7 times as large on 5 values (mark 50%). This missed our marks. Films switch by nuclei and moving walls.", "Barriers have no measured values. Other dopants weren't checked, nor the effects of vacancies or strain.", "VASP's r²SCAN+rVV10 differs by 4% on 22 barriers (of 74 meV per formula unit on average).", "In undoped crystals, on 24 barriers (of 106 meV per formula unit on average), the differences from the RPA are 5% for r²SCAN+rVV10, 7% for r²SCAN, 5% for PBEsol, 9% for LDA and 12% for HSE06.", "The free path is searched twice, the second time harder, and the lower sound one is kept. ", "Our DFT code warns that the Berry phases' mesh is coarse, but 2×2×4 k-points changed 15 polarisations by 0.3% at most.", "Another quasi-random arrangement of the dopants changed 48 uniform barriers by 11% on average, and 37 meV per formula unit at most."], "starting_state": {"r²SCAN+rVV10": {"a_b_c_A": [5.289, 5.088, 5.111], "angles_deg": [89.7, 90.0, 90.0], "volume_per_cation_site_A3": 34.38, "by_element": {"Ce": {"coordination": 6.7, "bond_A": 2.266, "bader_charge_e": 2.41}, "Zr": {"coordination": 6.7, "bond_A": 2.149, "bader_charge_e": 2.69}, "O": {"coordination": 3.4, "bond_A": 2.153, "bader_charge_e": -1.34}}, "mean_anion_shifts_from_fluorite_A": {"tetragonal_along_a": 0.353, "polar_along_c": 0.278, "antipolar_along_c": 0.274}, "mean_stress_in_the_plane_GPa": 0.0}, "gap_eV": {"r²SCAN+rVV10": 2.37, "HSE06": 3.98}}, "uniform_reversal": {"by the tetragonal structure": {"motion": "The threefold oxygens go back through their fluorite sites, and the same layers end polar.", "barrier_meV_per_formula_unit": {"r²SCAN+rVV10": 34.5, "r²SCAN": 33.7, "PBEsol": 33.2, "LDA": 30.0, "HSE06": 33.6}, "polarisation_uC_per_cm2": {"r²SCAN+rVV10": 50.9, "r²SCAN": 48.8, "PBEsol": 51.4, "LDA": 53.1}, "steepest_slope_as_a_field_there_and_back_MV_per_cm": {"r²SCAN+rVV10": [8.8, 8.5], "r²SCAN": [8.4, 8.1], "PBEsol": [8.4, 8.2], "LDA": [8.7, 8.3]}, "reversed_state's_energy_meV_per_formula_unit": {"r²SCAN+rVV10": 2.7, "r²SCAN": 2.6, "PBEsol": 2.4}, "r²SCAN+rVV10": {"tetragonal_minimum": "yes", "anions'_mean_travel_against_the_cations_A": 0.556, "effective_charge_of_an_anion_over_that_travel_e": -1.96, "images": {"charge_switched_uC_per_cm2": [0.0, 6.9, 13.7, 20.9, 28.4, 38.3, 50.6, 63.2, 73.7, 80.8, 87.9, 94.8, 101.7], "energy_meV_per_formula_unit": [0.0, 5.6, 17.9, 29.3, 33.3, 27.9, 22.2, 28.3, 34.4, 30.9, 20.1, 8.1, 2.7], "largest_force_left_eV_per_A": 0.03}}, "top": {"r²SCAN+rVV10": {"a_b_c_A": [5.289, 5.088, 5.121], "angles_deg": [90.4, 90.0, 90.0], "volume_per_cation_site_A3": 34.45, "by_element": {"Ce": {"coordination": 7.1, "bond_A": 2.282, "bader_charge_e": 2.42}, "Zr": {"coordination": 6.3, "bond_A": 2.138, "bader_charge_e": 2.69}, "O": {"coordination": 3.2, "bond_A": 2.145, "bader_charge_e": -1.34}}, "mean_anion_shifts_from_fluorite_A": {"tetragonal_along_a": 0.305, "polar_along_c": -0.118, "antipolar_along_c": -0.092}, "mean_stress_in_the_plane_GPa": 0.0}, "gap_eV": {"r²SCAN+rVV10": 2.6, "HSE06": 4.16}}}, "with the layers changing roles": {"motion": "The spacer layers turn polar as the polar ones turn into spacers. Halfway is the Pbcn structure, or the tetragonal one where the antipolar shift vanishes.", "barrier_meV_per_formula_unit": {"r²SCAN+rVV10": 33.6, "r²SCAN": 32.8, "PBEsol": 32.4, "LDA": 29.1, "HSE06": 32.6}, "polarisation_uC_per_cm2": {"r²SCAN+rVV10": 50.8, "r²SCAN": 48.7, "PBEsol": 51.3, "LDA": 53.0}, "steepest_slope_as_a_field_there_and_back_MV_per_cm": {"r²SCAN+rVV10": [8.8, 8.5], "r²SCAN": [8.6, 8.3], "PBEsol": [8.7, 8.2], "LDA": [8.3, 8.1]}, "reversed_state's_energy_meV_per_formula_unit": {"r²SCAN+rVV10": 0.0, "r²SCAN": 0.0, "PBEsol": 0.0, "LDA": 0.0}, "antipolar_shift_near_halfway_A": {"r²SCAN+rVV10": 0.0, "r²SCAN": 0.0, "PBEsol": 0.0, "LDA": 0.0}, "r²SCAN+rVV10": {"anions'_mean_travel_against_the_cations_A": 0.556, "effective_charge_of_an_anion_over_that_travel_e": -1.96, "images": {"charge_switched_uC_per_cm2": [0.0, 10.4, 19.8, 28.1, 37.1, 45.3, 50.8, 54.0, 60.2, 67.4, 73.4, 89.3, 101.6], "energy_meV_per_formula_unit": [0.0, 11.6, 28.2, 33.6, 29.5, 24.2, 23.0, 23.4, 26.5, 31.7, 33.6, 15.3, 0.0], "largest_force_left_eV_per_A": 0.03}}, "top": {"r²SCAN+rVV10": {"a_b_c_A": [5.289, 5.088, 5.12], "angles_deg": [89.8, 90.0, 90.0], "volume_per_cation_site_A3": 34.44, "by_element": {"Ce": {"coordination": 7.1, "bond_A": 2.284, "bader_charge_e": 2.42}, "Zr": {"coordination": 6.3, "bond_A": 2.137, "bader_charge_e": 2.69}, "O": {"coordination": 3.2, "bond_A": 2.145, "bader_charge_e": -1.34}}, "mean_anion_shifts_from_fluorite_A": {"tetragonal_along_a": 0.304, "polar_along_c": -0.116, "antipolar_along_c": 0.091}, "mean_stress_in_the_plane_GPa": -0.1}, "gap_eV": {"r²SCAN+rVV10": 2.61, "HSE06": 4.16}}}, "across the cation planes": {"motion": "The threefold oxygens go on through a plane of cations, by the Pbcm structure. That moves charge the opposite way to the other two routes.", "barrier_meV_per_formula_unit": {"r²SCAN+rVV10": 132.0, "r²SCAN": 145.5, "PBEsol": 137.5, "LDA": 134.2, "HSE06": 166.5}, "polarisation_uC_per_cm2": {"r²SCAN+rVV10": 68.3, "r²SCAN": 69.8, "PBEsol": 68.4, "LDA": 68.5}, "steepest_slope_as_a_field_there_and_back_MV_per_cm": {"r²SCAN+rVV10": [13.4, 13.4], "r²SCAN": [14.3, 14.3], "PBEsol": [14.1, 14.1], "LDA": [14.2, 14.2]}, "reversed_state's_energy_meV_per_formula_unit": {"r²SCAN+rVV10": -0.1, "r²SCAN": -0.1, "PBEsol": -0.1, "LDA": -0.2}, "r²SCAN+rVV10": {"anions'_mean_travel_against_the_cations_A": 0.722, "effective_charge_of_an_anion_over_that_travel_e": -2.03, "images": {"charge_switched_uC_per_cm2": [0.0, 8.5, 19.3, 33.7, 50.4, 68.3, 86.4, 103.1, 117.4, 128.2, 136.6], "energy_meV_per_formula_unit": [0.0, 7.8, 32.7, 73.6, 114.5, 131.8, 114.0, 73.0, 32.6, 7.6, -0.1], "largest_force_left_eV_per_A": 0.03}}, "top": {"r²SCAN+rVV10": {"a_b_c_A": [5.289, 5.088, 4.984], "volume_per_cation_site_A3": 33.53, "by_element": {"Ce": {"coordination": 6.5, "bond_A": 2.268, "bader_charge_e": 2.4}, "Zr": {"coordination": 6.1, "bond_A": 2.131, "bader_charge_e": 2.68}, "O": {"coordination": 3.0, "bond_A": 2.124, "bader_charge_e": -1.33}}, "mean_anion_shifts_from_fluorite_A": {"tetragonal_along_a": 0.373, "polar_along_c": 0.623, "antipolar_along_c": 0.623}, "mean_stress_in_the_plane_GPa": 0.6}, "gap_eV": {"r²SCAN+rVV10": 2.43, "HSE06": 4.01}}}}, "easiest_uniform_route": {"r²SCAN+rVV10": "with the layers changing roles or by the tetragonal structure (within 2 meV)", "r²SCAN": "with the layers changing roles or by the tetragonal structure (within 2 meV)", "PBEsol": "with the layers changing roles or by the tetragonal structure (within 2 meV)", "LDA": "with the layers changing roles or by the tetragonal structure (within 2 meV)", "HSE06": "with the layers changing roles or by the tetragonal structure (within 2 meV)"}, "lowest_free_path_found": {"search": "PET-MAD relaxed 14 paths, towards 3 reversed states. The one that was kept, by its r²SCAN+rVV10 top, began as the route with the layers changing roles, taken as a moving front. It has 2 high summits in PET-MAD, of which r²SCAN+rVV10 refined 1.", "barrier_meV_per_formula_unit": {"r²SCAN+rVV10": 32.3, "r²SCAN": 31.7, "PBEsol": 31.1, "LDA": 27.6, "HSE06": 31.5}, "r²SCAN+rVV10": {"barrier_eV_per_cell": 1.03, "barrier_over_the_lowest_uniform_one": 0.96, "rows_of_oxygen_at_the_top": {"under a fifth of the way": 8, "on their way": 8, "over four fifths of the way": 0}}, "top": {"r²SCAN+rVV10": {"a_b_c_A": [5.289, 5.088, 5.122], "angles_deg": [89.4, 90.1, 90.0], "volume_per_cation_site_A3": 34.45, "by_element": {"Ce": {"coordination": 7.3, "bond_A": 2.291, "bader_charge_e": 2.42}, "Zr": {"coordination": 6.3, "bond_A": 2.138, "bader_charge_e": 2.69}, "O": {"coordination": 3.2, "bond_A": 2.145, "bader_charge_e": -1.34}}, "mean_anion_shifts_from_fluorite_A": {"tetragonal_along_a": 0.304, "polar_along_c": 0.117, "antipolar_along_c": 0.093}, "mean_stress_in_the_plane_GPa": 0.0}, "gap_eV": {"r²SCAN+rVV10": 2.58, "HSE06": 4.12}}}, "changes": {"from": "ZrO2 with Ce on 6.25% of the cation sites, stress-free", "the barrier to uniform reversal by the tetragonal structure, in meV per formula unit": {"r²SCAN+rVV10": 1.4, "r²SCAN": 1.2, "PBEsol": 1.7, "HSE06": 1.4, "methods_agree_on_the_sign": "too close to tell"}, "the barrier to uniform reversal with the layers changing roles, in meV per formula unit": {"r²SCAN+rVV10": 1.5, "r²SCAN": 1.2, "PBEsol": 1.8, "HSE06": 1.1, "methods_agree_on_the_sign": "too close to tell"}, "the barrier to uniform reversal across the cation planes, in meV per formula unit": {"r²SCAN+rVV10": 2.8, "r²SCAN": 3.4, "PBEsol": 2.9, "LDA": 2.7, "HSE06": 3.7, "methods_agree_on_the_sign": "yes"}, "the barrier on the lowest free path found, in meV per formula unit": {"r²SCAN+rVV10": 1.0, "r²SCAN": 0.9, "PBEsol": 1.3, "LDA": 1.8, "HSE06": 0.9, "methods_agree_on_the_sign": "too close to tell"}, "the polarisation that reverses by the tetragonal structure, in μC/cm²": {"r²SCAN+rVV10": -0.1, "r²SCAN": -0.1, "PBEsol": -0.1, "LDA": -0.1, "methods_agree_on_the_sign": "too close to tell"}, "the polarisation that reverses across the cation planes, in μC/cm²": {"r²SCAN+rVV10": 0.1, "r²SCAN": 0.1, "PBEsol": 0.2, "LDA": 0.2, "methods_agree_on_the_sign": "too close to tell"}}, "r²SCAN+rVV10_structure_at_the_top_with_the_layers_changing_roles": {"cell_A": [[10.577, 0.0, 0.0], [0.0, 10.175, 0.0], [-0.003, 0.04, 10.24]], "fractional_positions": {"Ce": "0.0019 0.0013 0.0217; 0.2460 0.5012 0.2701", "Zr": "0.0070 0.9987 0.5247; 0.9923 0.2570 0.2797; 0.9938 0.2571 0.7742; 0.0020 0.5003 0.0226; 0.0077 0.4971 0.5271; 0.9903 0.7550 0.2755; 0.9932 0.7508 0.7711; 0.2442 0.9983 0.2768; 0.2458 0.9991 0.7731; 0.2567 0.2507 0.0197; 0.2595 0.2548 0.5262; 0.2450 0.4993 0.7760; 0.2578 0.7584 0.0259; 0.2563 0.7560 0.5281; 0.5073 0.9976 0.0262; 0.5085 0.9974 0.5275; 0.4941 0.2500 0.2748; 0.4955 0.2534 0.7761; 0.5065 0.4952 0.0272; 0.5070 0.4993 0.5268; 0.4942 0.7560 0.2777; 0.4923 0.7531 0.7780; 0.7439 0.0005 0.2770; 0.7425 0.9941 0.7770; 0.7562 0.2541 0.0280; 0.7569 0.2549 0.5277; 0.7425 0.4982 0.2774; 0.7416 0.4966 0.7763; 0.7535 0.7496 0.0261; 0.7565 0.7539 0.5251", "O": "0.1634 0.1178 0.1326; 0.0843 0.1093 0.3748; 0.1662 0.1098 0.6239; 0.1009 0.1223 0.8736; 0.0978 0.3682 0.1456; 0.1402 0.3633 0.4040; 0.1044 0.3700 0.6509; 0.1492 0.3721 0.8995; 0.1529 0.6171 0.1177; 0.0864 0.6187 0.3846; 0.1623 0.6137 0.6295; 0.0836 0.6089 0.8718; 0.1089 0.8656 0.1544; 0.1495 0.8714 0.4024; 0.1022 0.8693 0.6490; 0.1478 0.8676 0.8947; 0.4115 0.1332 0.1320; 0.3363 0.1425 0.3784; 0.4143 0.1382 0.6306; 0.3441 0.1375 0.8796; 0.3594 0.3746 0.1407; 0.4012 0.3806 0.4004; 0.3535 0.3832 0.6481; 0.3990 0.3849 0.8945; 0.4077 0.6347 0.1337; 0.3459 0.6463 0.3877; 0.4124 0.6371 0.6341; 0.3361 0.6414 0.8805; 0.3545 0.8815 0.1499; 0.3993 0.8891 0.3975; 0.3542 0.8827 0.6492; 0.3965 0.8840 0.8992; 0.6592 0.1127 0.1318; 0.5882 0.1118 0.3815; 0.6644 0.1128 0.6318; 0.5919 0.1129 0.8812; 0.6039 0.3661 0.1476; 0.6483 0.3675 0.3979; 0.6035 0.3681 0.6476; 0.6468 0.3674 0.8980; 0.6579 0.6114 0.1315; 0.5890 0.6131 0.3813; 0.6624 0.6128 0.6312; 0.5871 0.6126 0.8822; 0.6019 0.8669 0.1468; 0.6476 0.8683 0.3974; 0.6029 0.8673 0.6488; 0.6446 0.8664 0.8980; 0.9014 0.1440 0.1397; 0.8366 0.1400 0.3840; 0.9160 0.1428 0.6292; 0.8433 0.1315 0.8845; 0.8501 0.3876 0.1471; 0.8955 0.3867 0.3994; 0.8539 0.3853 0.6496; 0.8962 0.3769 0.8997; 0.9090 0.6402 0.1304; 0.8361 0.6413 0.3784; 0.9109 0.6401 0.6274; 0.8376 0.6294 0.8847; 0.8480 0.8796 0.1507; 0.8978 0.8849 0.3973; 0.8518 0.8864 0.6443; 0.8888 0.8720 0.8920"}}, "run_times": ["tighter r²SCAN+rVV10 relaxations of the phases in our DFT code, 6 runs (96 atoms): 46 to 132 s each on 8 vCPUs (AMD EPYC, Intel Xeon).", "one route's r²SCAN+rVV10 relaxations and elastic bands in our DFT code, with starts and steps from PET-MAD, 3 runs (96 atoms): 668 to 839 s each on 8 vCPUs (AMD EPYC).", "a search for paths with PET-MAD, and its r²SCAN+rVV10 saddles in our DFT code, 2 runs (96 atoms): 624 to 858 s each on 16 vCPUs (AMD EPYC).", "r²SCAN+rVV10 single points in our DFT code, with a search for lower electronic states and Bader charges (96 atoms): 1,504 s on 8 vCPUs (AMD EPYC).", "the phases, bands and saddle relaxed again in r²SCAN, in our DFT code, with steps from PET-MAD (96 atoms): 1,581 s on 8 vCPUs (Intel Xeon).", "tighter r²SCAN relaxations of the phases in our DFT code (96 atoms): 480 s on 8 vCPUs (Intel Xeon).", "r²SCAN single points in our DFT code, with a search for lower electronic states (96 atoms): 930 s on 8 vCPUs (AMD EPYC).", "the phases, bands and saddle relaxed again in PBEsol, in our DFT code, with steps from PET-MAD (96 atoms): 3,905 s on 8 vCPUs (Intel Xeon).", "tighter PBEsol relaxations of the phases in our DFT code (96 atoms): 613 s on 8 vCPUs (Intel Xeon).", "PBEsol single points in our DFT code, with a search for lower electronic states (96 atoms): 667 s on 8 vCPUs (Intel Xeon).", "the phases, bands and saddle relaxed again in LDA, in our DFT code, with steps from PET-MAD (96 atoms): 1,649 s on 8 vCPUs (Intel Xeon).", "tighter LDA relaxations of the phases in our DFT code (96 atoms): 334 s on 8 vCPUs (Intel Xeon).", "LDA single points in our DFT code, with a search for lower electronic states (96 atoms): 599 s on 8 vCPUs (Intel Xeon).", "HSE06 single points in our DFT code, with a search for lower electronic states (96 atoms): 3,666 s on 16 vCPUs (Intel Xeon).", "r²SCAN+rVV10 single points in our DFT code, with a search for lower electronic states and Berry phases (96 atoms): 2,341 s on 8 vCPUs (AMD EPYC).", "r²SCAN single points in our DFT code, with a search for lower electronic states and Berry phases (96 atoms): 4,550 s on 8 vCPUs (Intel Xeon).", "PBEsol single points in our DFT code, with a search for lower electronic states and Berry phases (96 atoms): 2,629 s on 8 vCPUs (Intel Xeon).", "LDA single points in our DFT code, with a search for lower electronic states and Berry phases (96 atoms): 2,713 s on 8 vCPUs (Intel Xeon)."]}